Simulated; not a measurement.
{"formula": "Li7SbO6", "space_group": "P1", "property": "relaxed structure and formation energy", "method": {"name": "r²SCAN", "program": "dft", "known_error": "On oxides and halides in our tests, it missed measured formation enthalpies by 0.07 eV per atom and volumes by 1% on average. Its competing phases and elements may have used any of our builds. Put on one zero, their energies agreed within 0.13 meV per atom in nine of ten, but about one magnetic run in fifty ended in another state."}, "notes": ["A learned potential took the relaxation's first steps, and DFT finished it. No distortion of lower symmetry was looked for, except any that an order of spins or orbitals brings, so the crystal may be unstable against one.", "The values with spin–orbit coupling rest on a further run, with no atom moved. All the others leave it out.", "The hull is built from a list of measured and predicted phases of these elements, in the same method. Most of those were relaxed by a learned potential and then loosely by DFT, which in a few left the potential's cell as it was.", "A label such as Li1 counts that element's sites, in the structure's order.", "The formation energy is relative to bcc Li, rhombohedral Sb and O₂ molecules.", "The relaxed crystal is itself among the listed phases, one from the Materials Project.", "The gap in r²SCAN is typically 20 to 30% too narrow, by our tests."], "structure": {"cell": {"a": 5.329, "b": 5.403, "c": 5.808, "alpha": 63.45, "beta": 64.32, "gamma": 60.93}, "sites": [["Li", "1a", 0, 0, 0], ["Li", "1a", 0.0194, 0.7528, 0.7516], ["Li", "1a", 0.1381, 0.4896, 0.44], ["Li", "1a", 0.3229, 0.3537, 1.0021], ["Li", "1a", 0.436, 0.0938, 0.7354], ["Li", "1a", 0.6253, 0.593, 0.0066], ["Li", "1a", 0.8728, 0.203, 0.373], ["Sb", "1a", 0.5274, 0.8403, 0.3881], ["O", "1a", 0.1539, 0.0702, 0.6148], ["O", "1a", 0.3074, 0.9528, 0.1261], ["O", "1a", 0.4126, 0.4863, 0.6127], ["O", "1a", 0.612, 0.2158, 0.1754], ["O", "1a", 0.7551, 0.7659, 0.6224], ["O", "1a", 0.9058, 0.6189, 0.1498]], "relaxed_in": "r²SCAN", "before_relaxation": {"source": "a calculated one from the Alexandria database", "space_group": "P1", "cell": {"a": 5.418, "b": 5.501, "c": 5.892, "alpha": 63.43, "beta": 64.27, "gamma": 60.91}, "sites": [["Li", "1a", 0, 0, 0], ["Li", "1a", 0.0175, 0.7572, 0.7479], ["Li", "1a", 0.1339, 0.4923, 0.4386], ["Li", "1a", 0.3228, 0.3578, 0.9991], ["Li", "1a", 0.4361, 0.0983, 0.73], ["Li", "1a", 0.6226, 0.5972, 0.0065], ["Li", "1a", 0.8735, 0.209, 0.3698], ["Sb", "1a", 0.5253, 0.8442, 0.3859], ["O", "1a", 0.1524, 0.0733, 0.6119], ["O", "1a", 0.3075, 0.9583, 0.1225], ["O", "1a", 0.4108, 0.4913, 0.6085], ["O", "1a", 0.6114, 0.2178, 0.1751], ["O", "1a", 0.7526, 0.7676, 0.6205], ["O", "1a", 0.9042, 0.6232, 0.1475]]}}, "values": {"formation_energy_eV_per_atom": -2.02, "energy_above_hull_meV_per_atom": 6, "cohesive_energy_eV_per_atom": 4.21, "band_gap_eV": 4.53, "gap_is_direct": false, "least_direct_gap_eV": 4.57, "density_g_per_cm3": 3.52, "volume_Å3_per_atom": 8.98, "magnetic_order": "none", "formation_energy_with_spin_orbit_eV_per_atom": -2.017, "band_gap_with_spin_orbit_eV": 4.54, "least_direct_gap_with_spin_orbit_eV": 4.57, "dimensions_of_bonding": 3, "is_polar": true, "nearest_neighbours_Å": {"Li–O": 1.82, "Sb–O": 1.99}, "neighbours": {"Li1, Li4 and Li6": "4 O at 1.85 to 2.08 Å [LiO₄, with angles of 87 to 125°]", "Li2 and Li5": "4 O at 1.82 to 1.99 Å [LiO₄, with angles of 93 to 128°]", "Li3": "6 O at 2.00 to 2.66 Å and 3 Li (1 at 2.41, 1 at 2.48 and 1 at 2.60 Å) [LiO₆ octahedron, uneven bonds, angles 73 to 111°]", "Li7": "6 O at 2.08 to 2.38 Å [LiO₆ octahedron, uneven bonds, angles 75 to 100°]", "Sb": "6 O at 1.99 to 2.03 Å [SbO₆ octahedron, angles 87 to 94°]", "O1": "5 Li at 1.89 to 2.15 Å and 1 Sb at 2.01 Å", "O2": "6 Li (5 at 1.94 to 2.25 and 1 at 2.66 Å) and 1 Sb at 2.02 Å", "O3 and O4": "5 Li (4 at 1.85 to 2.11 and 1 at 2.37 to 2.44 Å) and 1 Sb at 1.99 to 2.00 Å", "O5": "5 Li (4 at 1.82 to 2.02 and 1 at 2.38 Å) and 1 Sb at 1.99 Å", "O6": "6 Li at 1.99 to 2.19 Å and 1 Sb at 2.03 Å"}, "shortest_distances_of_other_pairs_Å": {"Li–Li": 2.25, "Li–Sb": 2.67}, "lowest_mixture_of_other_formulas": [{"formula": "Li5SbO5", "space_group": "C2/m", "share_of_atoms": 0.786, "formation_energy_eV_per_atom": -2.038, "structure_is_from": "the Materials Project"}, {"formula": "Li2O", "space_group": "Fm-3m", "share_of_atoms": 0.214, "formation_energy_eV_per_atom": -1.982, "structure_is_from": "the Materials Project"}], "energy_above_that_mixture_meV_per_atom": 6}, "measured": ["Measured on Li7SbO6 (R3): volume 9.05 Å³/atom (diffraction)."], "notes_on_the_results": {"notes": ["Through its 4 to 6 O, each Li shares edges with 4 to 8 Li and 1 to 3 Sb, and corners with 7 to 10 Li (Li–O–Li 85 to 173°) and 0 to 2 Sb. Through its 6 O, Sb shares edges with 11 Li, and corners with 10 Li.", "Another structure of this formula, one from the Materials Project in space group R3, lies 17 meV per atom above the crystal.", "No moments survive from a start with parallel spins.", "The band gap is indirect, from the zone-boundary point k = (0.5, 0.5, 0.5) to Γ. The least direct gap lies at Γ. Here k is in the reciprocal axes of the conventional cell."]}, "run_times": {"relaxation_and_ground_state": ["The learned potential PET-MAD, first guess at the structure, which DFT may not use (14 atoms): 13 s on 4 vCPUs (AMD EPYC).", "r²SCAN single point, 2 runs (14 atoms): 10 s (100 k-points, spin-polarised) and 17 s (7×7×7 k-mesh) on 16 vCPUs (Intel Xeon).", "r²SCAN single point (14 atoms, 48 k-points): 18 s on 4 vCPUs (Intel Xeon).", "r²SCAN relaxation (14 atoms, 100 k-points, 5 steps): 16 s on 16 vCPUs (Intel Xeon).", "r²SCAN single point with band energies (14 atoms, 100 k-points, bands at 259 k-points): 11 s on 16 vCPUs (Intel Xeon).", "r²SCAN single point with band energies (14 atoms, 100 k-points, bands at 45 k-points): 20 s on 4 vCPUs (Intel Xeon).", "r²SCAN+SOC single point with band energies (14 atoms, 48 k-points, bands at 15 k-points): 16 s on 16 vCPUs (Intel Xeon).", "Together these used 22 vCPU-minutes."]}}